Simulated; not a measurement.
{"formula": "IrNb9S20", "space_group": "P-1", "property": "orbital make-up of the electronic states", "method": {"name": "r²SCAN+rVV10, with Löwdin's projections of the states", "program": "our DFT code", "known_error": "In our tests on 61 crystals, our DFT code and VASP agreed within 0.05 eV on a centre and 1 point on a share nine times in ten, but another choice of orbitals often changes a share by 10 to 60% of itself, and typically moves a centre by 0.1 eV, or by 0.3 for an early metal's d and 0.7 for a metal's p."}, "notes": ["Our DFT code projects the states on free atoms' orbitals, made orthogonal by Löwdin's method, and our own script averages over energy, so counts and shares are approximate.", "A shell's centre is the mean energy of the middle 80% of its filled states, over all its element's atoms, and its marks are the means around their 10% and 90% points. Its count includes its share of the bonds, so a formally empty shell has one too.", "Energies are from the Fermi level, and states are counted down to −12 eV, or −17 for Nb 4d and S 3p. A shell may have gaps between its marks, so its centre is a mean and needn't be a level. Weight in a distant band can pull a mark far out, and the centre too.", "Densities of states are of both spins, and are converged to about 5%, except beside narrow peaks and in dips. Those at the Fermi level are averaged over about 0.1 eV, so beside a steep edge they take in its tail.", "The rest of the states lies in shells that aren't named, such as most elements' outer s, or in no orbital, as between the atoms. Most metals' empty p shells aren't projected on, so their neighbours' counts and shares take in part of that weight.", "These states are calculated without spin–orbit coupling, which would split Ir 5d."], "caution": "The crystal's structure or ground state is in some doubt; see the notes after the results.", "structure": {"cell": {"a": 6.789, "b": 9.057, "c": 10.656, "alpha": 76.78, "beta": 81.26, "gamma": 67.94}, "sites": [["Ir", "1a", 0, 0, 0], ["Nb", "1d", 0.5, 0, 0], ["Nb", "2i", 0.1024, 0.1802, 0.1782], ["Nb", "2i", 0.1919, 0.4101, 0.4133], ["Nb", "2i", 0.292, 0.6018, 0.6054], ["Nb", "2i", 0.428, 0.7893, 0.7776], ["S", "2i", 0.0455, 0.526, 0.7684], ["S", "2i", 0.0466, 0.6941, 0.4275], ["S", "2i", 0.1477, 0.8869, 0.6312], ["S", "2i", 0.162, 0.7233, 0.9699], ["S", "2i", 0.2492, 0.9013, 0.1665], ["S", "2i", 0.2495, 0.0735, 0.8339], ["S", "2i", 0.3359, 0.1147, 0.3706], ["S", "2i", 0.3467, 0.2861, 0.0337], ["S", "2i", 0.4421, 0.4926, 0.2321], ["S", "2i", 0.4531, 0.3142, 0.5724]], "relaxed_in": "r²SCAN+rVV10", "starting_structure": "a calculated one from the Materials Project"}, "values": {"filled_shells": {"Ir 5d": {"electrons_per_atom": 7.4, "centre_eV": -3.81, "lower_mark_eV": -6.0, "upper_mark_eV": -1.1}, "Nb 4d": {"electrons_per_atom": 4.0, "centre_eV": null, "lower_mark_eV": null, "upper_mark_eV": -0.6}, "S 3p": {"electrons_per_atom": 4.4, "centre_eV": -3.65, "lower_mark_eV": -5.7, "upper_mark_eV": -1.6}}, "states_at_the_fermi_level_per_eV_per_atom": 0.31, "mean_states_per_eV_per_atom_in_ranges_from_the_fermi_level": {"−1.5 to 0 eV": 0.34, "−0.3 to 0 eV": 0.34, "0 to 0.3 eV": 0.31, "0 to 1.5 eV": 0.5}, "shares_at_the_fermi_level_percent": {"Nb 4d": 67, "S 3p": 27, "Ir 5d": 1, "the rest": 5}, "states_at_the_fermi_level_per_eV_per_atom_of_its_element": {"Ir 5d": 0.11, "Nb 4d": 0.71, "S 3p": 0.13}}, "ground_state": {"method": "r²SCAN+rVV10", "program": "our DFT code", "energy_above_hull_meV_per_atom": 52, "magnetic_order": "none", "kind_of_order_is_decided_in_this_method": false}, "notes_on_the_results": {"notes": ["Part of Nb 4d lies far down, among the s bands, which pull its lower mark down to −9.8 eV, and can pull its centre too, which comes out at −3.80 eV, so neither is given as a value.", "Within 1.5 eV of the Fermi level the density of states, per eV and atom and averaged over about 0.1 eV, is highest (0.89) at the upper end of that range. Within 1.5 eV of the Fermi level it is lowest (0.13) at −0.75 eV.", "The remaining notes are on the crystal's structure and ground state.", "The magnetic order is undecided, since the lowest states are too close to rank with confidence."]}, "run_times": {"this_property": ["Our DFT code, r²SCAN+rVV10 single point with density of states (30 atoms, 120 k-points, 616-point k-mesh for the density of states): 5.7 min on 16 vCPUs (AMD EPYC)."]}}